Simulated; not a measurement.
{"formula": "C7H6CuMo2N4O7", "space_group": "P-1", "property": "band gap and magnetic moments under pressure", "method": {"name": "r²SCAN+rVV10, from cells of slightly less and more volume with the shape and atoms relaxed, at 0 K", "program": "dft", "known_error": "In our tests of r²SCAN on nine mostly stiff crystals without moments, the gap's dE/d ln V was on average 1.0 eV from the measured one and its dE/dP 7 meV per GPa, though a soft crystal's error per GPa can be many times that, and those tests say nothing of a magnet's slopes."}, "notes": ["Its molecules, chains or layers are only weakly bound to one another, so the modulus, and any slope per GPa, is rough.", "The remaining notes are on the crystal's structure and ground state.", "r²SCAN binds monovalent Cu in oxides too weakly against divalent Cu and the metal, by about 0.1 eV for each Cu atom in our test against measurement. So it makes Cu₂O unstable against CuO and Cu, though the real one is stable.", "Without a U, the gap in r²SCAN+rVV10 of a compound with moments on an open d shell can be several times too narrow.", "r²SCAN+rVV10 can choose the wrong magnetic order, or give one to a crystal that really has none."], "structure": {"cell": {"a": 5.088, "b": 9.415, "c": 12.194, "alpha": 110.54, "beta": 94.09, "gamma": 90.74}, "sites": [["Cu", "2i", 0.2483, 0.0719, 0.1193], ["Mo", "2i", 0.1728, 0.0662, 0.7229], ["Mo", "2i", 0.3713, 0.1177, 0.4395], ["C", "2i", 0.0361, 0.6557, 0.7192], ["C", "2i", 0.0667, 0.5007, 0.6646], ["C", "2i", 0.1963, 0.7355, 0.0229], ["C", "2i", 0.2744, 0.5477, 0.2335], ["C", "2i", 0.306, 0.3926, 0.182], ["C", "2i", 0.3114, 0.6096, 0.9486], ["C", "2i", 0.4958, 0.3281, 0.0991], ["O", "2i", 0.0436, 0.1605, 0.4126], ["O", "2i", 0.0543, -0.0029, 0.8297], ["O", "2i", 0.1227, 0.8777, 0.3373], ["O", "2i", 0.3148, 0.2409, 0.8062], ["O", "2i", 0.3398, 0.0447, 0.5685], ["O", "2i", 0.4883, 0.9265, 0.7078], ["O", "2i", 0.485, 0.7069, 0.4841], ["N", "2i", 0.0913, 0.5949, 0.3092], ["N", "2i", 0.1516, 0.2926, 0.2077], ["N", "2i", 0.3136, 0.8637, 0.0194], ["N", "2i", 0.4991, 0.175, 0.055], ["H", "2i", 0.0354, 0.7421, 0.077], ["H", "2i", 0.0832, 0.716, 0.3442], ["H", "2i", 0.1642, 0.738, 0.7037], ["H", "2i", 0.2137, 0.4527, 0.603], ["H", "2i", 0.2662, 0.4907, 0.9303], ["H", "2i", 0.3942, 0.6338, 0.2174]], "relaxed_in": "r²SCAN+rVV10", "starting_structure": "a measured one from the Crystallography Open Database"}, "values": {"gap_slope_with_pressure_meV_per_GPa": -36.8, "gap_slope_with_log_volume_eV": 1.25, "least_direct_gap_slope_with_log_volume_eV": 1.34, "log_moment_slope_with_log_volume": null, "hydrostatic_bulk_modulus_GPa": 34.0}, "ground_state": {"method": "r²SCAN+rVV10", "program": "dft", "energy_above_hull_meV_per_atom": 199, "band_gap_eV": 1.8, "magnetic_order": "antiferromagnetic"}, "notes_on_the_results": {"notes": ["With 2% less and more volume (steps of 0.02 in ln V), and the shape and atoms relaxed, in the same magnetic order, the pressure changes by +0.73 and −0.63 GPa, which is a bulk modulus of 34.0 GPa. Each 1% of volume changes a by 0.24%, b by 0.25% and c by 0.48%, and the angles too.", "The r²SCAN+rVV10 gap changes by −26 meV when squeezed and by +24 meV when stretched, so dE/d ln V is 1.25 eV and dE/dP is −36.8 meV per GPa.", "The least direct gap changes by −27 meV when squeezed and by +26 meV when stretched, so its dE/d ln V is 1.34 eV and its dE/dP is −39.4 meV per GPa.", "The moments are too weak for a slope, at 0.042 μB per atom. From the squeezed cell to the stretched one, the integral of the spin density's size is 0.042, 0.042 and 0.042 μB per atom.", "The remaining notes are on the crystal's structure and ground state.", "Its volume ends 7% smaller than in the measured structure from which it began. The calculation leaves out thermal and zero-point expansion."]}, "run_times": {"this_property": ["r²SCAN+rVV10 relaxation in a fixed cell, 11 runs (54 atoms, 84 k-points, spin-polarised): from 2.1 min (1 step) to 14 min (10 steps) on 16 vCPUs, summing to 78 min.", "r²SCAN+rVV10 single point with band energies, 3 runs (54 atoms, 84 k-points, spin-polarised): from 2.1 min (bands at 48 k-points) to 2.2 min (bands at 51 k-points) on 16 vCPUs (AMD EPYC), summing to 6.4 min.", "Together these used 23 vCPU-hours."]}}